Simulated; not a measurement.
{"formula": "LiNO3", "space_group": "R-3c", "property": "relaxed structure and ground state", "method": {"name": "B3LYP", "program": "dft", "in_general": "The crystal is relaxed with density functional theory in a plane-wave PAW code, using B3LYP, a hybrid functional that was fitted to molecules, with a fifth of exact exchange, with spin. DFT starts from a learned potential's guess (PET-MAD or PET-OMat) where that lies near the starting structure, and from the starting structure too where the guess goes far. A few collinear magnetic orders are tried wherever a moment survives, and the relaxation keeps the starting symmetry unless such an order lowers it. All this is at 0 K, for perfectly ordered crystals, without zero-point energy, spin–orbit coupling, a Hubbard U or long-range dispersion forces. Here r²SCAN relaxes each crystal first and searches its magnetic orders. B3LYP then relaxes it again on a coarser k-mesh, and its energy is corrected to the usual mesh by the change that r²SCAN shows between the two. In HSE06, where we tested it, that leaves an error of about 2 meV per atom in an insulator, and up to 20 in a metal. Where both functionals give a crystal no moments and a gap of over 0.15 eV, and r²SCAN shows that the coarser mesh displaces its structure, that is corrected in the same way."}, "values": {"volume_Å3_per_atom": 9.9, "density_g_per_cm3": 2.31, "formation_energy_eV_per_atom": -0.943, "band_gap_eV": 5.4, "least_direct_gap_eV": 5.81, "magnetic_order": "none"}, "structure": {"cell": {"a": 4.722, "c": 15.389}, "sites": [["Li", "6b", 0, 0, 0], ["N", "6a", 0, 0, 0.25], ["O", "18e", 0.264, 0, 0.25]], "relaxed_in": "B3LYP", "starting_structure": "a calculated one from the Materials Project", "before_relaxation": {"space_group": "R-3c", "cell": {"a": 4.655, "c": 14.836}, "sites": [["Li", "6b", 0, 0, 0], ["N", "6a", 0, 0, 0.25], ["O", "18e", 0.2702, 0, 0.25]]}}, "notes_on_the_results": {"notes": ["Relaxed LiNO₃: space group R-3c, 10 atoms in the primitive cell, 9.90 Å³ per atom, 2.31 g/cm³", "Neighbours: Li has 6 O at 2.18 Å [LiO₆ octahedron]. N has 3 O at 1.25 Å. O has 1 N at 1.25 Å and 2 Li at 2.18 Å. The shortest Li–Li distance is 3.74 Å.", "Formation energy: −0.943 eV per atom, from bcc Li (space group Im-3m), N₂ molecules and O₂ molecules.", "Magnetism: no moments.", "r²SCAN had relaxed the crystal to 9.44 Å³ per atom.", "Band gap (B3LYP): 5.40 eV, indirect, from a point near k = (0.24, 0.38, 1) to Γ. The least direct gap is 5.81 eV, at the zone-boundary point k = (0, 0.5, 1). The nitrate ion also absorbs light near 4.1 eV, by an excitation within the ion, which a band gap leaves out (in water at 303 nm: Holliman et al., 2017, Sci. Rep. 7, 11105). On this structure r²SCAN's gap is 3.67 eV, and its least direct gap is 4.06 eV. Here k is in the reciprocal axes of the conventional cell."]}, "run_times": {"this_calculation": ["r²SCAN single point, 4 runs (10 atoms): from 3 s (50 k-points) to 5 s (432 k-points) on 4 vCPUs (AMD EPYC), summing to 16 s.", "r²SCAN relaxation (10 atoms, 108 k-points, 5 steps): 4 s on 4 vCPUs (AMD EPYC).", "B3LYP relaxation (10 atoms, 50 k-points, 7 steps): 16 s on 16 vCPUs (Intel Xeon).", "r²SCAN single point with band energies, 3 runs (10 atoms, 108 k-points): from 3 s (bands at 19 k-points) to 5 s (bands at 91 k-points) on 4 vCPUs (AMD EPYC), summing to 12 s.", "B3LYP single point with band energies (10 atoms, 4×4×4 k-mesh, bands at 2 k-points): 9 s on 16 vCPUs (Intel Xeon).", "Together these used 8.8 vCPU-minutes."]}}